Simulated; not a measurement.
{"formula": "SrCa3Mn3TiO12", "space_group": "Amm2", "property": "effective masses", "method": {"name": "r²SCAN+U without spin–orbit coupling or phonons, as the bare bands' conductivity masses, averaged over each edge's carriers at 300 K", "program": "The DFT code and BoltzTraP2 26.3.1", "known_error": "We have no test on magnets, whose masses depend strongly on the functional and the U."}, "notes": ["A carrier's mass is the harmonic mean over directions.", "The distance to the next band is the least at one k-point, among the states within 0.1 eV of the edge.", "The moments are held in their order, which a real crystal may have lost at 300 K. Another order, even of nearly the same energy, can halve or double a heavy mass.", "The calculated cell is nearly 8 copies of a smaller one. That folds the bands, so the next band can be the same one, brought from another wavevector.", "These masses can depend strongly on the U, and with the same U two codes differed by a quarter in one of our tests. Real carriers in such a crystal may hop as small polarons, which are left out.", "The remaining notes are on the crystal's structure and ground state.", "In our tests on oxides, the gap in r²SCAN with a U missed measured ones by 0.5 eV on average, and was about as often too wide as too narrow.", "r²SCAN+U can choose the wrong magnetic order, or give one to a crystal that really has none."], "caution": "Some of these results are doubtful; see the notes after them.", "values": {"electron_mass_mₑ": 0.43, "electron_masses_by_direction_mₑ": {"along a": 0.25, "along c": 0.66, "along b": 0.66}, "electron_density_of_states_mass_mₑ": 1.2, "effective_density_of_conduction_states_at_300_K_per_cm3": 3.4e+19, "distance_to_the_next_conduction_band_of_its_spin_eV": 0.03, "hole_mass_mₑ": 1.8, "hole_masses_by_direction_mₑ": {"along a": 1.4, "along c": 2.1, "along b": 2.1}, "hole_density_of_states_mass_mₑ": 4.7, "effective_density_of_valence_states_at_300_K_per_cm3": 2.6e+20, "distance_to_the_next_valence_band_of_its_spin_eV": 0.0}, "structure": {"cell": {"a": 3.781, "b": 10.675, "c": 10.683}, "sites": [["Sr", "2a", 0, 0, 0.0005], ["Ca", "2a", 0, 0, 0.4938], ["Ca", "4d", 0, 0.2461, 0.2489], ["Mn", "2b", 0.5, 0, 0.2501], ["Mn", "4e", 0.5, 0.2485, 0.4983], ["Ti", "2b", 0.5, 0, 0.7458], ["O", "2a", 0, 0, 0.2528], ["O", "2a", 0, 0, 0.7471], ["O", "4d", 0, 0.2462, 0.4987], ["O", "4e", 0.5, 0.1236, 0.3744], ["O", "4e", 0.5, 0.1265, 0.6204], ["O", "4e", 0.5, 0.1278, 0.1275], ["O", "4e", 0.5, 0.1298, 0.8741]], "relaxed_in": "r²SCAN+U (U = 1.7 eV on Mn and 1.4 eV on Ti)", "starting_structure": "a calculated one from the Materials Project"}, "ground_state": {"method": "r²SCAN+U", "program": "dft", "energy_above_hull_meV_per_atom": 55, "magnetic_order": "antiferromagnetic"}, "notes_on_the_results": {"notes": ["Two bands of one spin meet at the valence top, to within 5 meV.", "The gap of these bands, 0.84 eV, is well under HSE06's, 1.91, but HSE06 can overstate the gaps of such compounds, so either may be the nearer."]}, "run_times": {"this_property": ["r²SCAN+U single point with band energies, 6 runs (40 atoms, 96 k-points, spin-polarised): from 75 s (bands at 33 k-points) to 7.3 min (bands at 320 k-points) on 16 vCPUs (AMD EPYC), summing to 33 min.", "BoltzTraP2, band interpolation and Boltzmann transport (40 atoms, 18 bands, 688 irreducible k-points): 16 s on 4 vCPUs (AMD EPYC).", "Together these used 8.9 vCPU-hours."]}}